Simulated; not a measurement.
{"formula": "BaLaCuSe2S", "space_group": "Cmcm", "property": "large polarons", "method": {"name": "r²SCAN+rVV10, by Fröhlich's model and Feynman's solution of it, from the band masses, the Born charges and the vibrations at Γ, with the response to a field in r²SCAN", "program": "dft", "known_error": "In our tests on six simple semiconductors and halides, the electrons' coupling lay within 20% of the value that follows from measurements in five (listed by Devreese, arXiv:cond-mat/0004497) and was half of it in CuCl (whose measured phonon we took from memory), and holes, edges of d or f bands and compounds of Pb, Bi or Po weren't tested."}, "notes": ["Spin–orbit coupling is left out. Where an edge is made of the levels of Se, other than s levels, it can change that carrier's mass severalfold, and the other values change with the mass.", "Masses are in electron masses, at the polar phonons' energy from each band edge, and α is the Fröhlich coupling. The model leaves out short-range forces, which can trap a carrier whatever its α.", "Here k is in the reciprocal vectors of the cell that is given.", "The remaining notes are on the crystal's structure and ground state.", "r²SCAN+rVV10 puts Cu's and Ag's filled d levels too high, so such a compound's gap is typically 0.6 to 1.1 eV too narrow, and can close."], "caution": "Some of these results are doubtful; see the notes after them.", "structure": {"cell": {"a": 4.225, "b": 13.765, "c": 10.831}, "sites": [["Ba", "4c", 0, 0.2652, 0.25], ["La", "4a", 0, 0, 0], ["Cu", "4c", 0, 0.5321, 0.25], ["Se", "8f", 0, 0.3573, 0.5712], ["S", "4c", 0, 0.9379, 0.25]], "relaxed_in": "r²SCAN+rVV10", "starting_structure": "a calculated one from the Open Quantum Materials Database"}, "values": {"electron_frohlich_coupling": 1.52, "electron_polaron_binding_meV": 38, "electron_polaron_mass_m_e": 0.78, "hole_frohlich_coupling": 1.84, "hole_polaron_binding_meV": 46, "hole_polaron_mass_m_e": 1.4, "mean_longitudinal_polar_phonon_meV": 25}, "ground_state": {"method": "r²SCAN+rVV10", "program": "dft", "energy_above_hull_meV_per_atom": 2, "magnetic_order": "none"}, "notes_on_the_results": {"notes": ["ε∞ is 6.53 and ε₀ is 13.9, and 1/ε∞ − 1/ε₀, as a mean over directions, is 0.0811. The longitudinal polar modes that screen most lie between 14 and 36 meV.", "Electrons, at the zone-boundary point k = (0, 1, 0): the conductivity mass is 0.58, and α uses ⟨√m⟩² = 0.61. Summed over the polar modes, α is 1.52, and with a mean phonon of 24 meV the length √(ħ/2mω) is 16.0 Å. The polaron is bound by 37.8 meV, and its mass is 0.78.", "Holes, at Γ: the conductivity mass is 0.92, and α uses ⟨√m⟩² = 0.89, over 2 bands. Summed over the polar modes, α is 1.84, and with a mean phonon of 24 meV the length √(ħ/2mω) is 13.2 Å. The polaron is bound by 46.2 meV, and its mass is 1.4. With the band's anisotropy, the coupling adds to the polaron's mass, to first order, as α = 2.16 would in a round band. The bands' mixing, which is left out, would make the polaron heavier. By direction and band, the masses run from about 0.33 to 2.3 or more, so one mass stands for them only roughly.", "Each band within 0.12 eV of an edge is calculated out to 0.4 Å⁻¹ from it, and interpolated smoothly between the calculated directions. The conductivity mass is from the carriers' mean squared speed in those bands, by Boltzmann's weights. Their kT is set to two fifths of the phonons' energy, so that a parabolic band's current would be carried at that energy.", "For the coupling and the range of masses, a band is taken as a parabola in each direction, which understates α and the polaron's mass where it flattens further out. Where it doesn't reach the phonons' energy, the parabola is fitted where it comes nearest to that, and is rough. In the coupling, a split-off band counts by its Boltzmann factor at 300 K, or is left out if it's over 0.04 eV away and flat in some direction. A polaron's mass is the conductivity mass times the factor that Feynman's whole solution gives for the ellipsoid that best fits its band.", "With so narrow a calculated gap, ε∞ and a light band's mass can be far off, and the polarons' values with them."]}, "run_times": {"this_property": ["r²SCAN+rVV10 finite-difference Γ-point phonons with their ground state (12 atoms, 81 k-points): 56 s on 16 vCPUs (AMD EPYC).", "r²SCAN DFPT permittivity and Born charges with their ground state (12 atoms, 81 k-points, further k-points of its own for the field's response): 47 s on 16 vCPUs (AMD EPYC).", "r²SCAN+rVV10 single point with band energies, 2 runs (12 atoms, 48 k-points, bands at 56 k-points): 11 to 12 s each on 16 vCPUs (AMD EPYC).", "Together these used 34 vCPU-minutes."]}}